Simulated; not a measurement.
{"formula": "Ti2SeS3", "space_group": "Pm", "property": "plasma frequency and Fermi velocity", "method": {"name": "r²SCAN+rVV10", "program": "The DFT code and BoltzTraP2 26.3.1", "known_error": "In our tests on 28 metals, its plasma frequencies missed the measured ones by 13% in the median and were mostly too high, most of all in the magnets Fe and FeSn, at 1.7 and 2.6 times the measured."}, "notes": ["BoltzTraP2 interpolated the bands from 3540 irreducible k-points. The sums over the Fermi surface are at 300 K, without spin–orbit coupling. The plasma frequency is Drude's, unscreened. All electrons are taken to have one mean free path λ, which isn't calculated. Correlations that make electrons heavier are left out."], "caution": "Some of these results are doubtful; see the notes after them.", "structure": {"cell": {"a": 5.964, "b": 3.441, "c": 5.858, "beta": 89.93}, "sites": [["Ti", "1a", 0, 0, 0], ["Ti", "1b", 0.493, 0.5, 0.004], ["Se", "1a", 0.6635, 0, 0.7318], ["S", "1a", 0.3299, 0, 0.2382], ["S", "1b", 0.1631, 0.5, 0.7607], ["S", "1b", 0.8285, 0.5, 0.2339]], "relaxed_in": "r²SCAN+rVV10", "starting_structure": "a calculated one from the Open Quantum Materials Database"}, "values": {"plasma_frequency_eV": 0.65, "rms_fermi_velocity_1e5_m_per_s": 2.64, "resistivity_times_mean_free_path_1e-16_ohm_m2": 349, "lowest_plasma_frequency_eV": 0.25, "highest_plasma_frequency_eV": 0.83, "resistivity_times_mean_free_path_along_best_axis_1e-16_ohm_m2": 249, "resistivity_times_mean_free_path_along_worst_axis_1e-16_ohm_m2": null}, "ground_state": {"method": "r²SCAN+rVV10", "program": "dft", "energy_above_hull_meV_per_atom": 2, "magnetic_order": "none"}, "notes_on_the_results": {"notes": ["The plasma frequency is 0.83 eV along b, 0.73 along a and 0.25 normal to the ab plane, with a root mean square of 0.65. On their own k-mesh, these sums have 0.047 states per eV and atom at the Fermi level.", "The resistivity times λ is 249 × 10⁻¹⁶ Ω m² along b, 266 at 3° from a and 1200 at 3° from the normal to the ab plane, with a harmonic mean of 349. A product of over 999 isn't given as a value, since it is only rough, and the k-mesh's noise can make it far too low.", "In this method it has few carriers, whose number rests on a slight overlap of the bands, so these figures are only rough.", "The remaining notes are on the crystal's structure and ground state.", "The ground state's bands, in r²SCAN+rVV10, touch or overlap only slightly, and that functional can close a real gap."]}, "run_times": {"this_property": ["r²SCAN+rVV10 single point with band energies, 8 runs (6 atoms, 400 k-points): from 11 s (bands at 170 k-points) to 29 s (bands at 1,770 k-points) on 16 vCPUs (AMD EPYC), summing to 2.5 min.", "BoltzTraP2, band interpolation and Boltzmann transport, 3 runs (6 atoms, 6 bands): from 3 s (170 irreducible k-points) to 7 s (1,220 irreducible k-points) on 4 vCPUs (AMD EPYC), summing to 14 s.", "BoltzTraP2, band interpolation and Boltzmann transport (6 atoms, 6 bands, 3,540 irreducible k-points): 40 s on 32 vCPUs (AMD EPYC).", "Together these used 62 vCPU-minutes."]}}